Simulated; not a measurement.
{"formula": "DyNbO4", "space_group": "C2/c", "property": "refractive index and optical absorption", "method": {"name": "r²SCAN by independent particles, moved to HSE06's gap, without excitons, local fields, phonons or spin–orbit coupling", "program": "our DFT code"}, "notes": ["The 4f electrons of Dy are held in the core, so every transition from or to them is missing, and the real crystal can absorb light below these onsets.", "The onsets share the error of HSE06's gap. In our tests on 35 oxides of early transition metals to which it gave over 4 eV, HSE06's gap was always wider than the measured one, mostly an edge of absorption, by 1.0 eV on average.", "Coordinates of k are in the reciprocal axes of the conventional cell.", "The remaining notes are on the crystal's structure and ground state.", "Dy is calculated as trivalent, with its 4f electrons held in the core, so their moment and levels are left out. Its PAW file is pslibrary's, regenerated with an added f projector that was set by agreement with VASP.", "The gap in r²SCAN is usually too narrow, but the 4f levels that are left out, above all Pr's and Tb's, can really lie inside a wide gap, and make the real one narrower still."], "values": {"refractive_index_at_long_wavelengths": 2.1, "electronic_permittivity": 4.41, "refractive_index_at_589_nm": 2.14, "refractive_index_at_589_nm_by_polarisation": {"along b": 2.09, "nearly perpendicular to the bc plane": 2.13, "at 8° from c": 2.21}, "birefringence_at_long_wavelengths": 0.11, "birefringence_at_589_nm": 0.12, "abbe_number": 37, "onset_of_direct_absorption_at_1_per_μm_eV": 5.39, "onset_above_band_gap_eV": 0.14, "onset_of_direct_absorption_at_10_per_μm_eV": 5.68, "direct_absorption_at_589_nm_per_μm": 0, "efficiency_of_an_ideal_solar_cell_0.5_μm_thick_by_direct_absorption_percent": 0.0}, "structure": {"cell": {"a": 7.08, "b": 10.964, "c": 5.09, "beta": 131.88}, "sites": [["Dy", "4e", 0, 0.1283, 0.25], ["Nb", "4e", 0, 0.6084, 0.25], ["O", "8f", 0.1606, 0.2893, 0.6616], ["O", "8f", 0.2475, 0.4676, 0.2017]], "relaxed_in": "r²SCAN", "starting_structure": "a calculated one from the Materials Project"}, "measured": ["The measured optical gap is 4.93 eV, from a fit with excitons, not a Tauc plot, at room temperature, by diffuse reflectance, on a powder, taken here to be of the form with space group C2/c (Garg et al., arXiv:2401.13477, 2024). The calculation holds the 4f electrons of Dy in the core, and so leaves out their levels, which may set a measured gap.", "A measured optical gap includes the effect of vibrations, which usually narrow it, by as much as 1 eV in the widest gaps. The exciton's binding lowers it too, and only some calculations include that. It can lie above a calculated one where the gap is indirect or forbidden, or where it is read from a Tauc plot, which depends on the kind of transition that is assumed."], "ground_state": {"method": "r²SCAN", "program": "our DFT code", "energy_above_hull_meV_per_atom": 0, "magnetic_order_without_4f_moments": "none"}, "notes_on_the_results": {"notes": ["Every transition is moved up by 1.07 eV, which makes the least direct gap 5.38 eV, as in HSE06. The band gap in HSE06 is 5.24 eV, and without phonons nothing is absorbed between the two.", "The transition across r²SCAN's least direct gap, at a point near k = (0, 0.86, 0), is weak: its Kane energy 2|p|²/m is 0.69 eV, as a mean over polarisations. The first transition at that point whose mean Kane energy is 1 eV or more lies 1.03 eV higher.", "Some polarisation reaches 1 per μm at 5.38 eV, and at 5.62 eV all of them do, a spread of 0.24 eV. The first polarisation lies nearly perpendicular to the ab plane and the last along b, 90° apart.", "Up to 12 eV, the mean ε₂, smoothed, has peaks of 5.8 at 6.5 eV and 7.3 at 9.6 eV."], "on_the_method": {"known_error": "We have no test with 4f electrons held in the core, and in our tests on 54 other crystals with direct gaps over 1.2 eV, it missed the refractive index measured below the gap by 3% on average."}}, "run_times": {"this_property": ["Our DFT code, HSE06 single point with band energies (12 atoms, 45 k-points, bands at 11 k-points): 2.0 min on 16 vCPUs (AMD EPYC).", "Our DFT code, r²SCAN single point with independent-particle optics, 2 runs (12 atoms, 120 k-points): 13 s (1 k-point for the optics, 41 empty bands) and 2.2 min (54 empty bands) on 4 vCPUs (AMD EPYC).", "Together these used 42 vCPU-minutes."]}}